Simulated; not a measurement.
{"formula": "Sr4CaO5", "space_group": "I4/m", "property": "point defect", "of": {"defect": "interstitial Sr"}, "method": {"name": "DD-RSH-CAM supercell at one k-point, with the atoms held where r²SCAN left them after a search in PBEsol, and corrected for its size", "program": "VASP 6.6.1, with our DFT code for the band gap and the permittivities, and pydefect 0.10.1 for the correction", "known_error": "This sort of defect wasn't checked systematically, but donors' levels deeper than 0.1 eV were 0.4 eV from measured ones on average, and anion vacancies' 0.2 eV."}, "notes": ["Charges from +2 to 0 were calculated, in a supercell of 50 atoms whose images lie 9.5 Å apart. There, at one mean-value k-point, away from Γ, VASP relaxed seven defect structures with PBEsol, and then, with r²SCAN, the best at each charge that the defect held. A relaxation stops, often at its first step in the second functional, once it is predicted to gain under 4 meV more in the first or 8 meV in the second, and that gain is counted. One that runs out of steps may have up to 50 meV left. The size correction (after Kumagai and Oba) uses a static permittivity of 18 to 23 by axis.", "Only its likeliest places were calculated, so a lower one may have been missed.", "The remaining notes are on the crystal's structure and ground state.", "The gap in r²SCAN is typically 20 to 30% too narrow, by our tests."], "caution": "Some of these results are doubtful; see the notes after them.", "structure": {"cell": {"a": 8.044, "c": 5.101}, "sites": [["Sr", "8h", 0.2021, 0.3995, 0], ["Ca", "2a", 0, 0, 0], ["O", "2b", 0, 0, 0.5], ["O", "8h", 0.0952, 0.7102, 0]], "relaxed_in": "r²SCAN", "starting_structure": "a calculated one from the Alexandria database"}, "values": {"stable_charges": null, "transition_levels": null}, "ground_state": {"method": "r²SCAN", "program": "our DFT code", "energy_above_hull_meV_per_atom": 20, "magnetic_order": "none"}, "notes_on_the_results": {"notes": ["VASP then ran DD-RSH-CAM on two of the defect's structures and on the perfect cell, with the atoms held. Those are the states that were stable in r²SCAN or might become so, and the hybrid hasn't tested any other charge. The valence-band top is the perfect cell's highest level, moved by r²SCAN's step from its k-point to the true top, and the gap of 6.5 eV is DD-RSH-CAM's by our DFT code. DD-RSH-CAM's share of exact exchange falls from 100% at short range to 28% at long range, which is the inverse of the crystal's electronic permittivity, and is half way between at 0.3 Å.", "Its levels in DD-RSH-CAM aren't settled, since at a charge of 0 a carrier has a wide orbital, which in so small a cell gains up to 0.5 eV too much by exchange with itself.", "Counting from the valence-band top, the study from r²SCAN's energies, in HSE06's gap of 4.9 eV, has (+2/0) at 4.71 eV. That puts (+2/0) 0.18 eV below HSE06's conduction-band bottom.", "These further numbers aren't settled. By DD-RSH-CAM's own states, at +2 and 0, (+2/0) lies 0.73 eV below the conduction-band bottom. The energy of so spread an electron depends on the cell. At its one k-point, the perfect crystal's lowest empty level lies 0.23 eV above the conduction-band bottom, and the electron gains up to 0.54 eV by exchange with itself."]}, "run_times": {"this_property": ["Our DFT code, r²SCAN DFPT permittivity and Born charges with their ground state (10 atoms, 48 k-points, further k-points of its own for the field's response): 18 s on 4 vCPUs (AMD EPYC).", "Our DFT code, RPA@r²SCAN dielectric matrix at one q-point with its ground state (10 atoms, 3 k-points, 688 empty bands, 150 eV screening cutoff): 10 s on 16 vCPUs (AMD EPYC).", "Our DFT code, DD-RSH-CAM single point (10 atoms, 45 k-points): 19 s on 16 vCPUs (AMD EPYC).", "Our DFT code, DD-RSH-CAM's screened stand-in single point with band energies (10 atoms, 45 k-points, bands at 2 k-points): 32 s on 16 vCPUs (AMD EPYC).", "Our DFT code, r²SCAN single point (10 atoms, 48 k-points): 6 s on 4 vCPUs (AMD EPYC).", "Our DFT code, HSE06 single point with band energies (10 atoms, 45 k-points, bands at 2 k-points): 27 s on 16 vCPUs (AMD EPYC).", "Our DFT code, r²SCAN single point with band energies (10 atoms, 6×6×6 k-mesh, bands at 4 k-points): 10 s on 4 vCPUs (AMD EPYC).", "Our DFT code, r²SCAN DFPT Γ-point phonons, permittivity and Born charges with their ground state (10 atoms, 48 k-points, further k-points of its own for the field's response): 15 s on 16 vCPUs (AMD EPYC).", "pydefect, finite-size charge corrections, 6 runs: 2 to 3 s each on 4 vCPUs (AMD EPYC), summing to 16 s.", "Its runs, timed or not, include those on the perfect crystal, and the semilocal search for the defect's structures."]}}